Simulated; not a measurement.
{"formula": "SrMgCoF6", "space_group": "P-31c", "property": "surface energy and band edges", "of": {"face": "(1 0 -1 0)", "termination": "half a plane of Sr2F4, with MgCo at 1.53 Å beneath it as cut"}, "method": {"name": "r²SCAN+U (U = 2.3 eV on Co) on a slab, with HSE06 for the band edges that are marked so", "program": "dft", "known_error": "Magnets with a gap are untested, and on ten faces of other crystals ionisation energies were on average 0.8 eV too low in r²SCAN and 0.4 eV off in HSE06, and up to 1.7 and 1.1 too low. No slab in those tests had a U."}, "notes": ["The slab was started in the crystal's magnetic order, and no other was tried at the face.", "The band edges are the crystal's own, and leave out the face's states in the gap.", "The moments are sizes, for each element's outermost atoms, however deep those lie. Each is within a sphere whose radius is about 0.4 of its atom's shortest bond, so a change in that bond at the face changes the value by that alone.", "The cut leaves half of one plane on each side, and a face that ends in a whole plane can have very different values.", "The cut breaks 7.3 Sr–F (2.44 Å), 3.6 Co–F (2.04 Å) and 3.6 Mg–F (1.99 Å) bonds per nm², for the two new faces together.", "The slab is bare and stoichiometric. A learned potential (PET-OMat) chose its cut and starting positions, from which r²SCAN+U relaxed it, with its middle held. A reconstruction may have been missed.", "The remaining notes are on the crystal's structure and ground state.", "In our tests on five chlorides and bromides, the gap in r²SCAN with a U was up to 1.5 eV too narrow. We have tested no fluoride, whose gap may be several eV too narrow.", "r²SCAN+U can choose the wrong magnetic order, or give one to a crystal that really has none."], "caution": "Some of these results are doubtful; see the notes after them.", "values": {"surface_energy_J_per_m2": 0.81, "ionisation_energy_eV": 6.23, "electron_affinity_eV": 2.15, "ionisation_energy_hse06_eV": 6.73, "electron_affinity_hse06_eV": 1.51, "gap_at_face_eV": 3.94, "filled_surface_states_above_valence_top_eV": 0.14, "tensile_surface_stress_averaged_over_directions_N_per_m": -0.1, "outer_atoms_move_out_from_slab_middle_A": {"F": -0.06, "Sr": -0.51}, "moment_within_spheres_of_topmost_atoms_μB": {"Co": 2.55}, "their_moment_within_spheres_in_the_crystal_μB": {"Co": 2.65}}, "structure": {"cell": {"a": 5.3, "c": 10.347}, "sites": [["Sr", "2b", 0, 0, 0], ["Mg", "2c", "1/3", "2/3", 0.25], ["Co", "2d", "2/3", "1/3", 0.25], ["F", "12i", 0.0083, 0.3667, 0.1446]], "relaxed_in": "r²SCAN+U (U = 2.3 eV on Co)", "starting_structure": "a calculated one from the Alexandria database", "slab": {"atoms": 90, "thickness_A": 23.0, "surface_cell": {"a": 5.3, "b": 10.35, "gamma": 90.0}}}, "ground_state": {"method": "r²SCAN+U", "program": "dft", "energy_above_hull_meV_per_atom": 25, "magnetic_order": "ferromagnetic", "kind_of_order_is_decided_in_this_method": false}, "notes_on_the_results": {"notes": ["In HSE06 the crystal and the slab may have their open shells in different states, so its band edges are less sure.", "In the slab's middle, the orbitals that have a U started from the crystal's own filling. Near its faces they went on from a thinner slab's, which had started from that too. The free atoms were slightly shaken. Some or all of the outer Co ions ended in another filling than the crystal's. The outer ions' other fillings weren't searched, and one may lie lower.", "Another cut of this face gives 0.81 J/m².", "The remaining notes are on the crystal's structure and ground state.", "The magnetic order is undecided, since the lowest states are too close to rank with confidence."]}, "run_times": {"this_property": ["The learned potential PET-OMat, first guess at the structure, which DFT may not use (18 atoms): 10 s on 4 vCPUs (AMD EPYC).", "The learned potential PET-OMat, screening and relaxations of candidate slabs, 4 runs: from 76 s (at most 96 atoms, 1 face) to 4.9 min (at most 96 atoms, 12 faces) on 16 vCPUs, summing to 10 min.", "r²SCAN+U relaxation in a fixed cell, 13 runs (spin-polarised): from 32 s (18 atoms, 48 k-points, 5 steps) to 15 min (90 atoms, 8 k-points, cell with vacuum, 8 steps) on 16 vCPUs, summing to 76 min.", "r²SCAN+U single point, 3 runs (18 atoms, spin-polarised): from 34 s (48 k-points) to 39 s (56 k-points) on 4 vCPUs (Intel Xeon), summing to 1.8 min.", "r²SCAN+U single point, 17 runs (spin-polarised, cell with vacuum): from 20 s (54 atoms, 6 k-points) to 11 min (90 atoms, 8 k-points) on 16 vCPUs, summing to 42 min.", "r²SCAN+U single point with band energies, 5 runs (90 atoms, 8 k-points, bands at 22 k-points, spin-polarised, cell with vacuum): 2.8 to 12 min each on 16 vCPUs, summing to 41 min.", "r²SCAN+U single point with band energies (18 atoms, 32 k-points, bands at 1 k-point, spin-polarised): 17 s on 4 vCPUs (Intel Xeon).", "HSE06 single point with band energies (18 atoms, 32 k-points, bands at 1 k-point, spin-polarised): 38 s on 16 vCPUs (AMD EPYC).", "HSE06 single point, 5 runs (54 atoms, spin-polarised, cell with vacuum): from 52 min to 4.8 h (both of those: 6 k-points) on 16 vCPUs, summing to 14 h.", "Together these used 266 vCPU-hours.", "These runs were for 5 cuts of its faces together."]}}